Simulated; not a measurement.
{"formula": "PbCrTeO6", "space_group": "C2", "property": "refractive index and optical absorption", "method": {"name": "r²SCAN by independent particles, moved to HSE06's gap, without excitons, local fields, phonons or spin–orbit coupling", "program": "dft", "known_error": "We have no test on magnets, and in our tests on 54 other crystals with direct gaps over 1.2 eV, it missed the refractive index measured below the gap by 3% on average."}, "notes": ["The onsets share the error of HSE06's gap. In our tests on 44 magnetic insulators of 3d metals, HSE06 missed the measured gap, mostly an edge of absorption, by 0.7 eV on average, and was usually too wide.", "The remaining notes are on the crystal's structure and ground state.", "r²SCAN can choose the wrong magnetic order, or give one to a crystal that really has none."], "caution": "The crystal's structure or ground state is in some doubt; see the notes after the results.", "structure": {"cell": {"a": 5.195, "b": 8.806, "c": 5.386, "beta": 91.21}, "sites": [["Pb", "2a", 0, 0, 0], ["Cr", "2b", 0, 0.6675, 0.5], ["Te", "2b", 0, 0.3258, 0.5], ["O", "4c", 0.1176, 0.4936, 0.6988], ["O", "4c", 0.1919, 0.1837, 0.7019], ["O", "4c", 0.1927, 0.7955, 0.7009]], "relaxed_in": "r²SCAN", "starting_structure": "a calculated one from the Alexandria database"}, "values": {"refractive_index_at_long_wavelengths": 2.26, "electronic_permittivity": 5.12, "refractive_index_at_589_nm": 2.14, "refractive_index_at_589_nm_by_polarisation": {"at 20° from c": 1.76, "at 23° from b": 2.24, "at 30° from a": 2.37}, "birefringence_at_long_wavelengths": 0.205, "birefringence_at_589_nm": 0.614, "abbe_number": null, "onset_of_direct_absorption_at_1_per_μm_eV": 1.88, "onset_above_band_gap_eV": 0.06, "onset_of_direct_absorption_at_10_per_μm_eV": 1.94, "direct_absorption_at_589_nm_per_μm": 3.4, "efficiency_of_an_ideal_solar_cell_0.5_μm_thick_by_direct_absorption_percent": 24.3}, "ground_state": {"method": "r²SCAN", "program": "dft", "energy_above_hull_meV_per_atom": 18, "magnetic_order": "antiferromagnetic"}, "notes_on_the_results": {"notes": ["Every transition is moved up by 1.01 eV, which makes the least direct gap 1.85 eV, as in HSE06. The band gap in HSE06 is 1.82 eV, and without phonons nothing is absorbed between the two.", "The transition across r²SCAN's least direct gap is weak: its Kane energy 2|p|²/m is 0.01 eV, as a mean over polarisations. No transition at that point up to 3.0 eV higher has a mean Kane energy of 1 eV. But absorption is strong just above that gap, so the transition across the least direct gap doesn't describe the edge.", "The polarisations' onsets lie close together: their spread, from where one reaches 1 per μm to where all do, is 0.03 eV.", "Up to 9 eV, the mean ε₂, smoothed by 0.1 eV, has 5 peaks, of which the lowest in energy and the most prominent are 2.2 at 2.0 eV, 2.2 at 4.1 eV, 5.3 at 5.7 eV and 5.9 at 7.2 eV.", "Light of 589 nm lies above the direct gap, so the index there is the real part of a complex one, which we haven't tested and which can change fast with the wavelength. The mean index doesn't rise from 656 nm to 486, where it is 2.84 and 2.26, so it has no Abbe number.", "Sunlight (AM1.5G) offers 19.1 mA/cm² above the band gap of 1.82 eV, of which a film 500 nm thick on a mirror, with no reflection at its front, absorbs 17.4. With only the radiative loss of a perfect absorber with that gap, a film's efficiency would be 24.3%. That is as uncertain as the absorption near the edge.", "The shift exceeds the gap that it corrects, so the strength of the absorption near the edge is uncertain. Where that absorption is strong, the index is uncertain too, even at long wavelengths. In a magnet one shift for all transitions is crude, and those within an ion's own shell, which colour many such crystals, are missing. Its magnetic order, with its orbitals, has less symmetry than the given structure, and so adds to any difference between polarisations. Domains, or warmth, would average that part out. If p, d or f levels of Pb and Te form a band edge, spin–orbit coupling mixes them, which can brighten a weak or forbidden transition, though not one that parity forbids.", "The remaining notes are on the crystal's structure and ground state.", "Without a U, the gap in r²SCAN of a compound with moments on an open d shell can be several times too narrow."]}, "run_times": {"this_property": ["HSE06 single point with band energies (18 atoms, 32 k-points, bands at 7 k-points, spin-polarised): 82 s on 16 vCPUs (Intel Xeon).", "r²SCAN single point with independent-particle optics (18 atoms, 192 k-points, 144 bands, k·p interpolation between the k-points, spin-polarised): 1.8 min on 16 vCPUs (AMD EPYC).", "r²SCAN single point with independent-particle optics (18 atoms, 192 k-points, 1 k-point for the optics, 34 empty bands, spin-polarised): 2.0 min on 16 vCPUs (Intel Xeon).", "Together these used 83 vCPU-minutes."]}}